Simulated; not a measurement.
{"formula": "Cs3RbTl2Br6", "space_group": "C2/m", "property": "spin–orbit splittings at the band edges", "method": {"name": "r²SCAN with spin–orbit coupling", "program": "dft", "known_error": "In our tests on 11 semiconductors with no atom heavier than tellurium, r²SCAN's split-off energies were typically 5% under the measured ones (in Carrier and Wei, arXiv:cond-mat/0403409), while its gaps are usually too narrow, and its spin splittings have had only one test against measurement (Sakano et al., arXiv:1205.3005)."}, "notes": ["The bands, and so the gap, were made self-consistent with spin–orbit coupling, with no atom moved.", "The crystal has an inversion, which with time reversal keeps every level twofold, so no band's spins are split.", "Coordinates of k are in the reciprocal axes of the conventional cell.", "The remaining notes are on the crystal's structure and ground state.", "Without spin–orbit coupling, the gap in r²SCAN+rVV10 of a halide of Tl or Pb is typically about 10% too narrow.", "With spin–orbit coupling a gap in r²SCAN+rVV10 is usually too narrow, so it needn't be nearer the real one than the gap without."], "values": {"r²SCAN_gap_without_the_coupling_eV": 4.02, "r²SCAN_gap_with_the_coupling_eV": 3.76, "valence_top_at": "near k = (0.17, 0, −0.25)", "conduction_bottom_at": "zone-boundary point k = (0, 0, 0.5)", "valence_spin_splitting_meV": 0, "valence_spin_splitting_coefficient_α_eV_Å": 0, "conduction_spin_splitting_meV": 0, "conduction_spin_splitting_coefficient_α_eV_Å": 0}, "structure": {"cell": {"a": 8.493, "b": 14.714, "c": 8.515, "beta": 109.43}, "sites": [["Cs", "2a", 0, 0, 0], ["Cs", "4g", 0, 0.3339, 0], ["Rb", "2d", 0, 0.5, 0.5], ["Tl", "4h", 0, 0.1669, 0.5], ["Br", "4i", 0.238, 0, 0.7278], ["Br", "8j", 0.2452, 0.3311, 0.7286]], "relaxed_in": "r²SCAN+rVV10", "starting_structure": "a calculated one from the Alexandria database"}, "ground_state": {"method": "r²SCAN+rVV10", "program": "dft", "energy_above_hull_meV_per_atom": 40, "magnetic_order": "none"}, "notes_on_the_results": {"notes": ["Without the coupling, neither edge is a threefold level that lies clear of the other bands, so no split-off energy is given."]}, "run_times": {"this_property": ["r²SCAN single point (12 atoms, 3×3×3 k-mesh): 19 s on 4 vCPUs (Intel Xeon).", "r²SCAN single point (12 atoms, 100 k-points): 8 s on 16 vCPUs (Intel Xeon).", "r²SCAN single point with band energies, 2 runs (12 atoms, 3×3×3 k-mesh): 7 s (bands at 50 k-points) and 11 s (bands at 75 k-points) on 16 vCPUs.", "r²SCAN single point with band energies (12 atoms, 3×3×3 k-mesh, bands at 17 k-points): 39 s on 4 vCPUs (Intel Xeon).", "r²SCAN+SOC single point with band energies (12 atoms, 3×3×3 k-mesh, with a search for the band edges over many further k-points): 25 s on 16 vCPUs (Intel Xeon).", "Together these used 17 vCPU-minutes."]}}